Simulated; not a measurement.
{"formula": "Mg2InPN4", "space_group": "Pmn2_1", "property": "surface energy and band edges", "of": {"face": "(1 0 0)", "terminations": ["half a plane of N, with 2 Mg at 0.27 Å beneath it as cut", "half a plane of N, with InPN2 at 1.34 Å beneath it as cut"]}, "method": {"name": "r²SCAN on a slab", "program": "dft"}, "notes": ["The cut leaves half of one plane on each side, and a face that ends in a whole plane can have very different values.", "The cut breaks 10.1 Mg–N (2.04 to 2.09 Å), 5.1 In–N (2.19 Å) and 1.7 P–N (1.67 Å) bonds per nm², for the two new faces together.", "The slab's two sides differ, so its energy and stress are their means, and any pair of numbers is in the order of the terminations.", "The slab is bare and stoichiometric. A learned potential (PET-OMat) chose its cut.", "The remaining notes are on the crystal's structure and ground state.", "The gap in r²SCAN is typically 20 to 30% too narrow, by our tests."], "caution": "Some of these results are doubtful; see the notes after them.", "values": {"mean_surface_energy_J_per_m2": null, "ionisation_energy_eV": null, "electron_affinity_eV": null}, "structure": {"cell": {"a": 6.433, "b": 5.662, "c": 5.23}, "sites": [["Mg", "4b", 0.2472, 0.169, 0], ["In", "2a", 0, 0.3522, 0.4981], ["P", "2a", 0, 0.676, 0.9925], ["N", "2a", 0, 0.3938, 0.0828], ["N", "2a", 0, 0.6898, 0.6775], ["N", "4b", 0.2078, 0.8188, 0.1046]], "relaxed_in": "r²SCAN", "starting_structure": "a calculated one from the Alexandria database", "slab": {"atoms": 96, "thickness_A": 19.3, "surface_cell": {"a": 5.66, "b": 10.46, "gamma": 90.0}}}, "ground_state": {"method": "r²SCAN", "program": "dft", "energy_above_hull_meV_per_atom": 8, "magnetic_order": "none"}, "notes_on_the_results": {"notes": ["As cut, the slab has an electric field inside, from a polar cut or from charge that passes between its sides, and it wasn't relaxed. Another termination of this face needn't have one. Such a field tilts a slab's levels, and makes its energy depend on its thickness. So its figures are unreliable, and none is given as a value."], "on_the_method": {"known_error": "None applies, since it gives no value."}}, "run_times": {"this_property": ["The learned potential PET-OMat, first guess at the structure, which DFT may not use (16 atoms): 15 s on 4 vCPUs (Intel Xeon).", "The learned potential PET-OMat, screening and relaxations of candidate slabs, 4 runs (at most 128 atoms): from 2.0 min (1 face) to 13 min (13 faces) on 16 vCPUs (AMD EPYC), summing to 21 min.", "r²SCAN relaxation in a fixed cell (32 atoms, 12 k-points, cell with vacuum, 5 steps): 41 s on 4 vCPUs (Intel Xeon Platinum 8375C).", "r²SCAN relaxation in a fixed cell, 2 runs (cell with vacuum, 5 steps): 4 s (48 atoms, 8 k-points) and 5 s (112 atoms, 4 k-points) on one H100 GPU.", "r²SCAN single point, 5 runs: from 10 s (16 atoms, 80 k-points) to 49 s (48 atoms, 12 k-points, cell with vacuum) on 4 vCPUs (Intel Xeon), summing to 1.9 min.", "r²SCAN single point (112 atoms, 4 k-points, cell with vacuum): 43 s on 16 vCPUs (AMD EPYC).", "r²SCAN relaxation in a fixed cell, 3 runs (cell with vacuum): from 28 s (48 atoms, 12 k-points, 4 steps) to 1.9 min (176 atoms, 4 k-points, 6 steps) on 16 vCPUs (Intel Xeon), summing to 3.2 min.", "r²SCAN single point, 10 runs: from 14 s (48 atoms, 16 k-points, cell with vacuum) to 7.9 min (96 atoms, 60 k-points, cell with vacuum) on 16 vCPUs (Intel Xeon), summing to 16 min.", "r²SCAN single point, 4 runs: from 17 s (32 atoms, 6 k-points, cell with vacuum) to 40 s (32 atoms, 32 k-points) on 4 vCPUs (Intel Xeon), summing to 2.0 min.", "r²SCAN single point with band energies, 3 runs (cell with vacuum): from 55 s (48 atoms, 16 k-points, bands at 22 k-points) to 7.7 min (176 atoms, 4 k-points, bands at 13 k-points) on 16 vCPUs (Intel Xeon), summing to 11 min.", "r²SCAN single point with band energies, 2 runs (16 atoms, bands at 1 k-point): 14 s (32 k-points) and 17 s (54 k-points) on 4 vCPUs (Intel Xeon).", "HSE06 single point with band energies (16 atoms, 54 k-points, bands at 2 k-points): 21 s on 16 vCPUs (Intel Xeon).", "HSE06 single point, 3 runs (cell with vacuum): from 59 s (32 atoms, 6 k-points) to 3.8 min (112 atoms, 3 k-points) on 16 vCPUs (Intel Xeon), summing to 6.1 min.", "Together these used 16 vCPU-hours and 9 s of an H100.", "These runs were for 5 cuts of its faces together."]}}